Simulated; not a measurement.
{"formula": "BaNi2Cu", "space_group": "R3m", "property": "Bader charges", "method": {"name": "r²SCAN, with Bader's analysis of the density", "program": "our DFT code", "known_error": "In our tests on over 100 crystals, our DFT code's and VASP's mean charges of an element differed by 0.01 e in the median, and by about 0.3 e at most, in perchlorates, where our DFT code's match a calculation with all the electrons."}, "notes": ["A Bader charge is not an oxidation state: in a salt it's usually smaller, and in an alloy it also counts how the atoms share the space.", "Our own script averages the atoms' charges, and gives any maximum of the density on a bond between two like atoms of a non-metal or metalloid to those atoms.", "Electrons between the atoms, as in an electride, count as an atom's unless the density has a maximum there."], "caution": "The crystal's structure or ground state is in some doubt; see the notes after the results.", "structure": {"cell": {"a": 4.133, "c": 16.121}, "sites": [["Ba", "3a", 0, 0, 0], ["Ni", "3a", 0, 0, 0.1816], ["Ni", "3a", 0, 0, 0.5046], ["Cu", "3a", 0, 0, 0.8162]], "relaxed_in": "r²SCAN", "starting_structure": "a calculated one from the Alexandria database"}, "values": {"mean_charges_e": {"Ba": 1.17, "Ni": -0.41, "Cu": -0.35}, "mean_basin_volumes_Å3": {"Ba": 28.2, "Ni": 17.4, "Cu": 16.5}}, "ground_state": {"method": "r²SCAN", "program": "our DFT code", "energy_above_hull_meV_per_atom": 29, "magnetic_order": "ferromagnetic", "kind_of_order_is_decided_in_this_method": false}, "notes_on_the_results": {"notes": ["The remaining notes are on the crystal's structure and ground state.", "Another structure of this formula, one from Alexandria in space group R-3m, lies 11 meV per atom below the crystal.", "The magnetic order is undecided, since the lowest states are too close to rank with confidence. DFT often gives a metal weak moments that the real one lacks, so this one's may not be real."]}, "run_times": {"this_property": ["Our DFT code, r²SCAN single point with Bader charges (4 atoms, 3,456 k-points, spin-polarised): 79 s on 16 vCPUs (AMD EPYC)."]}}